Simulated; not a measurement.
{"material": "amorphous SiO₂/largely crystalline HfO₂ with an oxide layer of 50% Lu and 50% Ti", "family": "dipole layers between amorphous silica and largely crystalline hafnia", "design": {"dopant": "Lu", "codopant": "Ti", "share": 50}, "added_cations_1e14_per_cm2": {"Lu": 3.63, "Ti": 3.63}, "method": "Learned potentials made this structure. NEP89 quenched the two films, and PET-MAD relaxed them, and then, with every mass set to 25 u, melted the middle of the stack at 5000 K, held it at 3200 K for 4.5 ps, cooled it to 1400 K in 9 ps and then to 100 K, and relaxed it. r²SCAN at 500 eV (PAW, Γ point, dipole correction) then relaxed it for up to 12 steps, towards 0.12 eV/Å. Atoms tagged 0 stayed where the potentials put them, and those tagged 2 moved as one body. The undoped stacks' and crystalline oxides' values were calculated beforehand in the DFT code, with the same PAW files. A threshold shift is the vacuum step of a blank, which is the same stack with a layer of HfO₂, less this stack's.", "check_against_measurements": "This method missed its check: for six elements, differences between mean shifts were 0.32 V off, where 0.25 was allowed and predicting no change gives 0.44. That supports a large change's direction, and not its size. The other quantities are unchecked. No measured shift was compared for Lu. Measured with Ti alone, in other stacks: about +0.25 V for 1 nm of its oxide (Maeng et al., Applied Physics Letters 96, 082905, 2010).", "limits": "There is no silicon channel, gate metal or fixed charge, and the layer was put at the interface by hand. The potentials have no explicit long-range electrostatics. PET-MAD's energies favour large dipoles more than r²SCAN's do, so it probably exaggerates differences between layers. The slab's free faces can set its gap. The melt's height is fixed by an assumed volume for each oxide, which the added thickness mostly repeats.", "note": "This is one small glass. Its step scatters from glass to glass by 0.6 to 1.2 V, depending on the layer, so only the mean of many is a prediction. A state's shares are as the DFT code divides it among the atoms, and another division would give other shares.", "zero_of_the_shifts": "The blank only adds HfO₂ to HfO₂, which should shift nothing, yet its vacuum step lies 0.26 ± 0.05 V from that of the stack with no layer, for an unknown cause. So the zero of these shifts is unsure by about that much, and those from the blank were mostly more negative than the measured ones. This layer's mean shift is negative from the blank and positive from the stack with no layer, so the calculation doesn't show which way it moves a threshold.", "threshold_shift_of_all_cells_V": {"mean": -0.128, "standard_error": 0.069, "cells": 127, "mean_from_the_stack_with_no_layer": 0.135}, "r2SCAN": {"vacuum_step_hafnia_less_silica_eV": -1.439, "slab_gap_eV": 3.284, "highest_filled_state_shares": {"Si": 0.0, "O": 0.95, "Hf": 0.05, "Ti": 0.0, "Lu": 0.0}, "lowest_empty_state_shares": {"Si": 0.0, "O": 0.2, "Hf": 0.03, "Ti": 0.76, "Lu": 0.0}, "threshold_shift_V": 0.043, "largest_force_left_eV_per_angstrom": 0.149, "dopants": {"Lu": {"effective_coordination_number": 5.49, "oxygen_bond_angstrom": 2.219, "share_of_its_oxygens_on_Si": 0.68, "share_of_its_oxygens_on_Hf": 0.47}, "Ti": {"effective_coordination_number": 4.25, "oxygen_bond_angstrom": 1.864, "share_of_its_oxygens_on_Si": 0.12, "share_of_its_oxygens_on_Hf": 0.76}}, "Si_O_Si_bridges": 41, "oxygens_on_one_Si": 14, "O_O_bonds": 0}, "structure_from_the_learned_potentials": {"cell_angstrom": [10.5, 10.5, 29.0], "elements": "Si O O Si O O O O O O O O O O Si O O O O Si O Si O Si O O O Si O O Si O Si Si O O O O O Si O O Si Si Si Si Si O O O O O O Si Si O O O Si Si Si Si O O O O O O Si Si O O O O Hf O O Hf Hf O O Hf O O O O O Hf Hf O O Hf Hf O O Hf O O O O O Hf O O O Hf Hf Hf O O Hf O O O Hf O O O O O O O O Hf O Hf Hf Hf Hf O O O O O O O O Hf Hf Hf Hf O O O O Ti Lu O O Lu O O O O O Ti Ti Ti O O O O O Lu Lu O", "tags": "1001111100110100100000001010110110011001000101000001100100111100111110012212212222211111122211212111212122211212122211221122112121112212122211111111111111111111111111", "positions_angstrom": [[5.915, 4.42, 9.546], [6.033, 1.217, 6.361], [3.886, 8.082, 8.677], [4.443, 3.024, 11.481], [8.692, 8.601, 13.486], [1.782, 7.92, 9.944], [8.369, 1.429, 10.693], [6.658, 2.969, 9.179], [4.447, 2.524, 8.087], [1.002, 2.716, 5.324], [2.98, 2.815, 12.262], [9.072, 3.676, 11.848], [8.086, 0.843, 8.046], [10.342, 9.811, 10.425], [3.244, 1.565, 8.617], [6.092, 9.52, 7.893], [0.782, 8.077, 12.365], [9.304, 9.105, 8.095], [6.905, 5.936, 6.089], [1.547, 9.244, 5.928], [5.449, 5.414, 8.34], [9.769, 4.477, 8.556], [0.288, 3.91, 7.456], [2.596, 6.413, 6.051], [4.872, 1.511, 11.032], [10.462, 9.365, 5.648], [7.658, 9.154, 10.484], [6.982, 0.121, 7.063], [5.538, 3.54, 12.542], [4.473, 4.03, 10.25], [2.14, 1.703, 5.939], [0.77, 5.014, 12.732], [4.84, 6.525, 14.152], [4.805, 9.402, 8.864], [7.857, 9.764, 5.995], [9.161, 3.057, 8.947], [5.008, 10.24, 13.008], [8.753, 5.523, 7.866], [1.642, 5.239, 5.453], [1.996, 1.697, 11.48], [5.622, 3.816, 6.188], [9.032, 7.354, 6.032], [8.516, 5.862, 6.302], [7.974, 2.382, 14.611], [4.952, 2.414, 6.537], [9.284, 2.06, 11.886], [9.152, 8.893, 6.46], [4.192, 6.049, 6.031], [2.104, 0.169, 5.387], [2.278, 7.878, 5.346], [9.487, 4.816, 5.441], [2.43, 1.98, 9.951], [6.691, 9.626, 14.91], [5.515, 5.344, 6.704], [2.284, 7.912, 8.428], [4.95, 9.514, 10.532], [2.138, 6.531, 7.606], [2.01, 1.713, 7.575], [9.044, 8.981, 9.709], [0.504, 8.349, 10.806], [10.081, 4.979, 11.653], [7.99, 2.037, 9.205], [3.814, 0.082, 8.455], [1.738, 9.137, 7.531], [10.378, 4.996, 10.028], [7.909, 3.996, 14.378], [6.84, 5.213, 10.556], [2.69, 0.231, 11.8], [4.31, 0.092, 11.583], [0.465, 4.179, 5.866], [3.65, 2.209, 5.589], [8.06, 7.097, 15.847], [7.32, 10.057, 23.61], [2.073, 3.046, 23.627], [7.576, 8.16, 19.53], [2.073, 10.051, 23.615], [4.516, 6.543, 23.676], [2.03, 8.486, 19.464], [5.945, 3.046, 22.136], [9.76, 3.05, 23.673], [7.32, 3.054, 23.603], [0.7, 10.052, 22.143], [9.762, 6.553, 23.667], [6.294, 6.568, 19.99], [5.963, 5.374, 14.636], [5.762, 7.164, 12.947], [3.587, 5.545, 13.753], [4.913, 9.834, 18.264], [9.759, 3.155, 17.41], [2.072, 6.553, 23.626], [4.516, 3.041, 23.671], [0.702, 3.053, 22.152], [6.099, 4.788, 19.108], [0.328, 4.735, 18.352], [10.085, 4.801, 21.858], [3.907, 6.392, 17.198], [2.109, 8.299, 21.664], [1.932, 6.23, 16.97], [3.278, 10.316, 19.362], [4.419, 7.35, 15.458], [7.357, 8.301, 21.658], [10.423, 6.544, 17.332], [10.083, 8.302, 21.852], [3.728, 7.964, 18.44], [2.112, 4.804, 21.67], [8.615, 8.302, 23.24], [3.364, 1.294, 23.249], [7.239, 1.23, 19.45], [6.063, 0.93, 17.882], [7.358, 4.809, 21.654], [1.935, 1.339, 19.502], [4.516, 10.044, 23.674], [0.637, 8.613, 18.004], [9.762, 10.052, 23.666], [8.612, 1.301, 23.237], [7.356, 1.302, 21.652], [5.822, 5.593, 17.252], [1.335, 6.614, 19.936], [10.084, 1.304, 21.853], [4.829, 1.294, 21.852], [0.795, 10.134, 20.002], [6.582, 8.59, 17.741], [4.834, 4.798, 21.861], [3.364, 8.293, 23.249], [6.142, 2.954, 19.976], [7.53, 5.198, 16.123], [8.612, 4.801, 23.241], [5.107, 0.372, 15.008], [5.946, 10.047, 22.141], [9.05, 6.117, 12.347], [8.974, 1.803, 18.705], [7.737, 4.139, 17.902], [2.108, 1.306, 21.664], [4.832, 8.295, 21.858], [2.875, 2.767, 18.355], [7.322, 6.552, 23.62], [8.932, 7.092, 18.616], [0.703, 6.552, 22.149], [5.951, 6.548, 22.146], [3.368, 4.794, 23.254], [2.008, 4.73, 19.493], [6.129, 9.934, 20.026], [0.266, 6.944, 15.057], [3.632, 1.867, 15.192], [8.593, 1.6, 13.293], [9.972, 7.418, 13.464], [1.576, 5.225, 14.728], [3.96, 5.142, 18.958], [4.184, 10.012, 16.44], [4.676, 3.624, 14.462], [3.465, 4.326, 16.124], [1.034, 3.311, 15.941], [9.718, 7.542, 10.175], [1.043, 3.05, 20.129], [6.36, 2.015, 14.856], [10.036, 10.25, 18.248], [2.612, 2.749, 16.533], [7.654, 8.81, 16.208], [0.748, 1.215, 17.825], [9.084, 9.774, 16.748], [8.638, 9.921, 19.439], [0.421, 1.81, 11.819], [8.849, 2.168, 15.921], [7.098, 5.145, 12.581], [6.88, 8.953, 12.455], [9.537, 5.001, 16.297]]}, "structure_after_r2SCAN": {"cell_angstrom": [10.5, 10.5, 29.0], "elements": "Si O O Si O O O O O O O O O O Si O O O O Si O Si O Si O O O Si O O Si O Si Si O O O O O Si O O Si Si Si Si Si O O O O O O Si Si O O O Si Si Si Si O O O O O O Si Si O O O O Hf O O Hf Hf O O Hf O O O O O Hf Hf O O Hf Hf O O Hf O O O O O Hf O O O Hf Hf Hf O O Hf O O O Hf O O O O O O O O Hf O Hf Hf Hf Hf O O O O O O O O Hf Hf Hf Hf O O O O Ti Lu O O Lu O O O O O Ti Ti Ti O O O O O Lu Lu O", "tags": "1001111100110100100000001010110110011001000101000001100100111100111110012212212222211111122211212111212122211212122211221122112121112212122211111111111111111111111111", "positions_angstrom": [[5.983, 4.42, 9.513], [6.033, 1.217, 6.361], [3.886, 8.082, 8.677], [4.644, 2.886, 11.35], [8.834, 8.404, 13.638], [1.778, 7.861, 9.94], [8.503, 1.316, 10.566], [6.673, 2.937, 9.162], [4.447, 2.524, 8.087], [1.002, 2.716, 5.324], [3.257, 2.656, 12.294], [9.253, 3.486, 11.734], [8.086, 0.843, 8.046], [10.371, 9.708, 10.479], [3.244, 1.565, 8.617], [6.092, 9.52, 7.893], [0.787, 7.865, 12.363], [9.304, 9.105, 8.095], [6.905, 5.936, 6.089], [1.547, 9.244, 5.928], [5.449, 5.414, 8.34], [9.769, 4.477, 8.556], [0.288, 3.91, 7.456], [2.596, 6.413, 6.051], [4.971, 1.376, 10.85], [10.462, 9.365, 5.648], [7.708, 9.109, 10.502], [6.982, 0.121, 7.063], [5.86, 3.278, 12.328], [4.556, 4.023, 10.249], [2.14, 1.703, 5.939], [1.055, 4.626, 12.528], [5.053, 6.155, 14.007], [4.805, 9.402, 8.864], [7.857, 9.764, 5.995], [9.159, 3.07, 8.934], [5.273, 10.209, 12.971], [8.753, 5.523, 7.866], [1.642, 5.239, 5.453], [2.178, 1.587, 11.517], [5.622, 3.816, 6.188], [9.032, 7.354, 6.032], [8.516, 5.862, 6.302], [8.187, 2.068, 14.405], [4.952, 2.414, 6.537], [9.455, 1.861, 11.756], [9.152, 8.893, 6.46], [4.192, 6.049, 6.031], [2.104, 0.169, 5.387], [2.278, 7.878, 5.346], [9.487, 4.816, 5.441], [2.496, 1.974, 9.985], [6.765, 9.198, 14.724], [5.515, 5.344, 6.704], [2.284, 7.912, 8.428], [5.014, 9.396, 10.514], [2.138, 6.531, 7.606], [2.01, 1.713, 7.575], [9.073, 8.93, 9.708], [0.496, 8.221, 10.815], [10.288, 4.767, 11.58], [8.017, 2.024, 9.173], [3.814, 0.082, 8.455], [1.738, 9.137, 7.531], [10.479, 4.963, 9.973], [8.21, 3.671, 14.155], [6.992, 5.189, 10.46], [2.865, 0.126, 11.802], [4.492, -0.002, 11.587], [0.465, 4.179, 5.866], [3.65, 2.209, 5.589], [8.397, 6.602, 15.394], [7.628, 9.528, 23.222], [2.38, 2.517, 23.239], [7.836, 7.635, 19.132], [2.38, 9.522, 23.227], [4.823, 6.014, 23.288], [2.289, 7.952, 19.111], [6.252, 2.518, 21.747], [10.067, 2.521, 23.285], [7.627, 2.525, 23.215], [1.007, 9.523, 21.755], [10.069, 6.024, 23.279], [6.565, 6.08, 19.646], [6.172, 4.987, 14.461], [5.982, 6.89, 12.873], [3.817, 5.204, 13.53], [5.125, 9.14, 17.925], [10.033, 2.667, 17.143], [2.38, 6.024, 23.237], [4.823, 2.512, 23.283], [1.009, 2.524, 21.764], [6.456, 4.245, 18.852], [0.475, 4.181, 18.177], [10.392, 4.272, 21.47], [4.231, 5.759, 16.995], [2.416, 7.77, 21.275], [2.24, 5.565, 17.091], [3.571, 9.743, 19.068], [4.592, 6.894, 15.351], [7.664, 7.772, 21.27], [10.74, 6.015, 17.168], [10.391, 7.774, 21.464], [4.044, 7.372, 18.212], [2.419, 4.275, 21.282], [8.922, 7.773, 22.852], [3.672, 0.765, 22.86], [7.466, 0.665, 18.996], [6.314, 0.302, 17.273], [7.666, 4.28, 21.266], [2.267, 0.811, 19.133], [4.823, 9.515, 23.286], [0.891, 8.083, 17.675], [10.069, 9.523, 23.278], [8.919, 0.772, 22.849], [7.663, 0.773, 21.264], [6.17, 5.11, 17.042], [1.537, 6.101, 19.609], [10.391, 0.776, 21.465], [5.136, 0.766, 21.464], [1.073, 9.633, 19.617], [6.901, 8.045, 17.331], [5.141, 4.269, 21.472], [3.672, 7.764, 22.861], [6.42, 2.347, 19.575], [7.842, 4.758, 15.888], [8.919, 4.272, 22.852], [5.448, 0.112, 15.22], [6.253, 9.518, 21.753], [9.33, 5.893, 12.382], [9.246, 1.187, 18.337], [8.06, 3.6, 17.638], [2.416, 0.777, 21.276], [5.14, 7.766, 21.47], [3.216, 2.247, 18.024], [7.629, 6.024, 23.231], [9.148, 6.5, 18.29], [1.01, 6.023, 21.76], [6.258, 6.019, 21.758], [3.675, 4.266, 22.866], [2.282, 4.23, 19.111], [6.388, 9.447, 19.605], [0.652, 6.539, 14.983], [3.875, 1.45, 14.97], [8.724, 1.274, 13.085], [10.112, 7.174, 13.571], [1.83, 4.787, 14.471], [4.316, 4.544, 18.725], [4.209, 9.577, 16.27], [4.891, 3.208, 14.2], [3.685, 3.891, 15.858], [1.26, 2.88, 15.64], [9.705, 7.46, 10.144], [1.373, 2.51, 19.752], [6.59, 1.813, 14.74], [10.304, 9.786, 17.909], [2.818, 2.271, 16.241], [7.993, 8.341, 15.746], [1.056, 0.74, 17.467], [9.369, 9.3, 16.403], [8.897, 9.386, 19.07], [0.596, 1.653, 11.83], [9.104, 1.734, 15.649], [7.331, 4.936, 12.46], [6.97, 8.779, 12.468], [9.845, 4.55, 16.048]]}, "run_times": ["melt and quench of 2 cells with the learned potential PET-MAD, 64 runs (166 atoms): 2,174 to 5,168 s each on 4 vCPUs (AMD EPYC, Intel Xeon).", "r²SCAN relaxation, 128 runs (166 atoms): 127 to 1,199 s each on 16 vCPUs (AMD EPYC, Intel Xeon).", "HSE06 single point, 3 runs (166 atoms): 508 to 997 s each on 16 vCPUs (AMD EPYC, Intel Xeon)."]}